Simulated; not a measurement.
{"formula": "WTe3SeBr", "space_group": "P-1", "property": "electric field gradients and quadrupole couplings", "method": {"name": "r²SCAN+rVV10", "program": "dft", "known_error": "In our tests on 74 crystals, 83 quadrupole couplings of various elements lay typically 10% from the measured ones, and within 25% four times in five, though small ones can be far off."}, "notes": ["The gradients are for atoms at rest. Vzz is the tensor's principal value of largest size. A coupling is the size of eQVzz/h, for the isotope's tabulated quadrupole moment Q (Stone, IAEA, INDC(NDS)-0833, 2021). A site's number counts its element's sites in the structure's order.", "Spin–orbit coupling is left out, which can move the gradients at and beside W and Te. In our tests it moved some heavy elements' by next to nothing, and Bi's in Bi₂Se₃ by over half.", "We haven't compared a gradient at W with measurement, so the known error doesn't cover it.", "The remaining notes are on the crystal's structure and ground state.", "Without spin–orbit coupling, a narrow gap in r²SCAN+rVV10 of a compound of Sb, Te, Hg or Tl can be too wide as well as too narrow."], "caution": "Some of these results are doubtful; see the notes after them.", "values": {"sites": {"W": {"Vzz_1e21_V_per_m2": 6.4, "asymmetry": 0.81}, "Te1": {"Vzz_1e21_V_per_m2": 74.8, "asymmetry": 0.01}, "Te2": {"Vzz_1e21_V_per_m2": 43.4, "asymmetry": 0.19}, "Te3": {"Vzz_1e21_V_per_m2": 38.6, "asymmetry": 0.11}, "Se": {"Vzz_1e21_V_per_m2": 11.9, "asymmetry": 0.11}, "Br": {"Vzz_1e21_V_per_m2": 27.3, "asymmetry": 0.4, "Vzz_axis": "towards a neighbouring Te", "isotope": "79Br", "quadrupole_coupling_size_MHz": 203, "highest_NQR_line_MHz": 104}}}, "structure": {"cell": {"a": 6.69, "b": 7.901, "c": 7.759, "alpha": 112.07, "beta": 102.63, "gamma": 101.62}, "sites": [["W", "2i", 0.2158, 0.0004, 0.4995], ["Te", "2i", 0.1241, 0.3309, 0.6807], ["Te", "2i", 0.3887, 0.8696, 0.1816], ["Te", "2i", 0.4572, 0.7577, 0.5633], ["Se", "2i", 0.027, 0.886, 0.7089], ["Br", "2i", 0.2481, 0.4028, 0.0803]], "relaxed_in": "r²SCAN+rVV10", "starting_structure": "a calculated one from the Open Quantum Materials Database"}, "ground_state": {"method": "r²SCAN+rVV10", "program": "dft", "energy_above_hull_meV_per_atom": 35, "magnetic_order": "none"}, "notes_on_the_results": {"notes": ["By Löwdin's projections, Br's p orbital along the axis of Vzz holds 1.64 electrons, and the two across it 1.91 each on average. These counts move charge from anions to cations, so they compare only between sites with like neighbours, and to about 0.03 electron. In our tests such counts followed large changes of a gradient, but not always those of about 10%.", "Where the asymmetry is near 1, Vzz's sign and axis say little.", "The remaining notes are on the crystal's structure and ground state.", "The crystal's relaxation moved far from the starting structure."]}, "run_times": {"this_property": ["r²SCAN+rVV10 single point with electric field gradients (12 atoms, 112 k-points): 27 s on 16 vCPUs (Intel Xeon).", "r²SCAN+rVV10 single point (12 atoms, 112 k-points): 25 s on 16 vCPUs (Intel Xeon).", "Together these used 14 vCPU-minutes."]}}